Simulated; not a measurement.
{"formula": "Hf4NbSn3", "space_group": "I4/mcm", "property": "relaxed structure and formation energy", "method": {"name": "r²SCAN", "program": "dft", "known_error": "On alloys and other crystals with few anions or none in our tests, it missed measured formation enthalpies by 0.05 eV per atom and volumes by 1.5% on average. Its competing phases and elements may have used any of our builds. Put on one zero, their energies agreed within 0.13 meV per atom in nine of ten, but about one magnetic run in fifty ended in another state."}, "notes": ["A learned potential took the relaxation's first steps, and DFT finished it. No distortion of lower symmetry was looked for, except any that an order of spins or orbitals brings, so the crystal may be unstable against one.", "The values with spin–orbit coupling rest on a further run, with no atom moved. All the others leave it out.", "The hull is built from a list of measured and predicted phases of these elements, in the same method. Most of those were relaxed by a learned potential and then loosely by DFT, which in a few left the potential's cell as it was.", "In our tests the cohesive energies of 22 transition metals missed by 0.4 eV per atom on average, and a compound carries its elements' errors in proportion.", "The states at the Fermi level are averaged over about 0.1 eV.", "A label such as Sn1 counts that element's sites, in the structure's order.", "The formation energy is relative to hcp Hf, bcc Nb and grey Sn.", "Our list of phases has no other structure of this formula, so none was compared.", "r²SCAN puts grey tin, the reference for Sn, about 0.1 eV per atom too far below white tin, the metal (against the real difference in Mehl et al., arXiv:2010.07168). So a metal's formation energy can be about 0.1 eV too high for each Sn atom, as our fit to measured intermetallics also finds, with a wide scatter. That changes its energy above the hull only where elemental Sn is a competing phase."], "structure": {"cell": {"a": 11.036, "c": 5.564}, "sites": [["Hf", "16k", 0.077, 0.2253, 0], ["Nb", "4b", 0, 0.5, 0.25], ["Sn", "4a", 0, 0, 0.25], ["Sn", "8h", 0.1627, 0.6627, 0]], "relaxed_in": "r²SCAN", "before_relaxation": {"source": "a calculated one from the Alexandria database", "space_group": "I4/mcm", "cell": {"a": 11.079, "c": 5.578}, "sites": [["Hf", "16k", 0.0765, 0.2257, 0], ["Nb", "4b", 0, 0.5, 0.25], ["Sn", "4a", 0, 0, 0.25], ["Sn", "8h", 0.1631, 0.6631, 0]]}}, "values": {"formation_energy_eV_per_atom": -0.397, "energy_above_hull_meV_per_atom": 12, "cohesive_energy_eV_per_atom": 5.6, "band_gap_eV": 0.0, "states_at_fermi_level_per_eV_per_atom": 0.66, "unenhanced_sommerfeld_coefficient_mJ_per_K2_per_mol_of_atoms": 1.57, "density_g_per_cm3": 11.4, "volume_Å3_per_atom": 21.18, "magnetic_order": "none", "formation_energy_with_spin_orbit_eV_per_atom": -0.4, "band_gap_with_spin_orbit_eV": 0.0, "states_at_fermi_level_with_spin_orbit_per_eV_per_atom": 0.68, "dimensions_of_bonding": 3, "is_polar": false, "nearest_neighbours_Å": {"Nb–Nb": 2.78, "Sn–Sn": 2.78, "Nb–Sn": 2.9, "Hf–Sn": 2.92}, "neighbours": {"Hf": "6 Sn at 2.92 to 3.19 Å, 7 Hf at 3.09 to 3.72 Å and 2 Nb at 3.44 Å", "Nb": "2 Nb at 2.78 Å, 4 Sn at 2.90 Å and 8 Hf at 3.44 Å", "Sn1": "2 Sn at 2.78 Å and 8 Hf at 2.97 Å", "Sn2": "2 Nb at 2.90 Å and 8 Hf (2 at 2.92, 2 at 2.95 and 4 at 3.19 Å)"}, "lowest_mixture_of_other_formulas": [{"formula": "Hf5Sn3", "space_group": "P6_3/mcm", "share_of_atoms": 0.5, "formation_energy_eV_per_atom": -0.433, "structure_is_from": "the Materials Project"}, {"formula": "Hf3Nb2Sn3", "space_group": "P6_3/mcm", "share_of_atoms": 0.5, "formation_energy_eV_per_atom": -0.385, "structure_is_by_analogy": true}], "energy_above_that_mixture_meV_per_atom": 12}, "notes_on_the_results": {"notes": ["The relaxed crystal is itself among the listed phases, one from Alexandria.", "No lower state came from starting with parallel spins."]}, "run_times": {"relaxation_and_ground_state": ["The learned potential PET-MAD, first guess at the structure, which DFT may not use (16 atoms): 10 s on 4 vCPUs (AMD EPYC).", "r²SCAN single point, 5 runs (16 atoms): from 17 s (160 k-points, light settings) to 67 s (160 k-points, spin-polarised, light settings) on 4 vCPUs, summing to 3.6 min.", "r²SCAN relaxation (16 atoms, 160 k-points, 5 steps): 2.8 min on 4 vCPUs (AMD EPYC 7R43).", "r²SCAN single point with band energies (16 atoms, 160 k-points, bands at 82 k-points): 67 s on 4 vCPUs (Intel Xeon 6975P-C).", "r²SCAN single point with density of states (16 atoms, 81 k-points, 648-point k-mesh for the density of states): 31 s on 4 vCPUs (AMD EPYC 9R45).", "r²SCAN+SOC single point with density of states (16 atoms, 81 k-points, 648-point k-mesh for the density of states): 2.2 min on 16 vCPUs (Intel Xeon).", "Together these used 68 vCPU-minutes."]}}